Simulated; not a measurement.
{"formula": "Bi4SnS7", "space_group": "Cm", "property": "electric field gradients and quadrupole couplings", "method": {"name": "r²SCAN+rVV10", "program": "dft", "known_error": "In our tests on 74 crystals, 83 quadrupole couplings of various elements lay typically 10% from the measured ones, and within 25% four times in five, though small ones can be far off."}, "notes": ["The gradients are for atoms at rest. Vzz is the tensor's principal value of largest size. A coupling is the size of eQVzz/h, for the isotope's tabulated quadrupole moment Q (Stone, IAEA, INDC(NDS)-0833, 2021, and for Bi arXiv:2503.19488). A site's number counts its element's sites in the structure's order. The gradients are calculated with harder PAW data than usual, which can change the gradients at elements other than Bi by about a tenth.", "Spin–orbit coupling is left out, which can move the gradients at and beside Bi and Sn. In our tests it moved some heavy elements' by next to nothing, and Bi's in Bi₂Se₃ by over half.", "The remaining notes are on the crystal's structure and ground state.", "Without spin–orbit coupling, the gap in r²SCAN+rVV10 of a compound of Pb, Bi or Po can be far wider than the real one, as it is in PbTe and Bi₂Te₃.", "With spin–orbit coupling a gap in r²SCAN+rVV10 is usually too narrow, so it needn't be nearer the real one than the gap without."], "caution": "Some of these results are doubtful; see the notes after them.", "values": {"sites": {"Bi1": {"Vzz_1e21_V_per_m2": -9.66, "asymmetry": 0.34, "Vzz_axis": "towards a neighbouring S", "isotope": "209Bi", "quadrupole_coupling_size_MHz": 98.5, "highest_NQR_line_MHz": 16.3}, "Bi2": {"Vzz_1e21_V_per_m2": 13.1, "asymmetry": 0.03, "Vzz_axis": "towards a neighbouring S", "isotope": "209Bi", "quadrupole_coupling_size_MHz": 133, "highest_NQR_line_MHz": 22.2}, "Bi3": {"Vzz_1e21_V_per_m2": 16.0, "asymmetry": 0.44, "Vzz_axis": "at 73° to its shortest bond (to S)", "isotope": "209Bi", "quadrupole_coupling_size_MHz": 163, "highest_NQR_line_MHz": 26.8}, "Bi4": {"Vzz_1e21_V_per_m2": 18.2, "asymmetry": 0.76, "Vzz_axis": "at 66° to its shortest bond (to S)", "isotope": "209Bi", "quadrupole_coupling_size_MHz": 185, "highest_NQR_line_MHz": 29.4}, "Sn": {"Vzz_1e21_V_per_m2": -2.62, "asymmetry": 0.12}, "S1": {"Vzz_1e21_V_per_m2": -5.08, "asymmetry": 0.26, "isotope": "33S", "quadrupole_coupling_size_MHz": 8.53, "highest_NQR_line_MHz": 4.31}, "S2": {"Vzz_1e21_V_per_m2": 2.38, "asymmetry": 0.35, "isotope": "33S", "quadrupole_coupling_size_MHz": 3.99, "highest_NQR_line_MHz": 2.04}, "S3": {"Vzz_1e21_V_per_m2": -3.61, "asymmetry": 0.41, "isotope": "33S", "quadrupole_coupling_size_MHz": 6.06, "highest_NQR_line_MHz": 3.11}, "S4": {"Vzz_1e21_V_per_m2": -13.1, "asymmetry": 0.11, "isotope": "33S", "quadrupole_coupling_size_MHz": 21.9, "highest_NQR_line_MHz": 11.0}, "S5": {"Vzz_1e21_V_per_m2": 1.23, "asymmetry": 0.51, "isotope": "33S", "quadrupole_coupling_size_MHz": 2.07, "highest_NQR_line_MHz": 1.08}, "S6": {"Vzz_1e21_V_per_m2": -3.85, "asymmetry": 0.86, "isotope": "33S", "quadrupole_coupling_size_MHz": 6.47, "highest_NQR_line_MHz": 3.61}, "S7": {"Vzz_1e21_V_per_m2": -3.42, "asymmetry": 0.09, "isotope": "33S", "quadrupole_coupling_size_MHz": 5.74, "highest_NQR_line_MHz": 2.87}}}, "structure": {"cell": {"a": 13.309, "b": 3.944, "c": 11.829, "beta": 103.16}, "sites": [["Bi", "2a", 0, 0, 0], ["Bi", "2a", 0.1171, 0, 0.4364], ["Bi", "2a", 0.3113, 0, 0.1896], ["Bi", "2a", 0.6856, 0, 0.8164], ["Sn", "2a", 0.8733, 0, 0.5639], ["S", "2a", 0.0433, 0, 0.7807], ["S", "2a", 0.2571, 0, 0.642], ["S", "2a", 0.348, 0, 0.9546], ["S", "2a", 0.5078, 0, 0.5071], ["S", "2a", 0.6591, 0, 0.0437], ["S", "2a", 0.7468, 0, 0.349], ["S", "2a", 0.9581, 0, 0.2201]], "relaxed_in": "r²SCAN+rVV10", "starting_structure": "a calculated one from the Alexandria database"}, "ground_state": {"method": "r²SCAN+rVV10", "program": "dft", "energy_above_hull_meV_per_atom": 49, "magnetic_order": "none"}, "notes_on_the_results": {"notes": ["By Löwdin's projections, Bi2's p orbital along the axis of Vzz holds 0.71 electrons, and the two across it 0.75 each on average; Bi3's p orbital along the axis of Vzz holds 0.69 electrons, and the two across it 0.72 each on average; Bi4's p orbital along the axis of Vzz holds 0.69 electrons, and the two across it 0.74 each on average. These counts move charge from anions to cations, so they compare only between sites with like neighbours, and to about 0.03 electron. In our tests an imbalance of under 0.2 electron followed the gradient poorly.", "Where the asymmetry is near 1, Vzz's sign and axis say little.", "The remaining notes are on the crystal's structure and ground state.", "Another structure of this formula, one built by analogy with a form of SnSb₄S₇, in space group P2_1/m, lies 23 meV per atom below the crystal.", "Spin–orbit coupling takes the ground state's density of states at the Fermi level from 0.00 to 0.04 per eV per atom."]}, "run_times": {"this_property": ["r²SCAN+rVV10 single point with electric field gradients (12 atoms, 150 k-points, 800 eV cutoff): 40 s on 16 vCPUs (AMD EPYC).", "r²SCAN+rVV10 single point (12 atoms, 150 k-points): 25 s on 16 vCPUs (AMD EPYC).", "Together these used 17 vCPU-minutes."]}}